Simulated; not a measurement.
{"formula": "ZrIr", "space_group": "Pm-3m", "property": "relaxed structure and ground state", "method": {"name": "r²SCANh", "program": "dft", "in_general": "The crystal is relaxed with density functional theory in a plane-wave PAW code, using r²SCANh, a hybrid of r²SCAN with a tenth of exact exchange, with spin. DFT starts from a learned potential's guess (PET-MAD or PET-OMat) where that lies near the starting structure, and from the starting structure too where the guess goes far. A few collinear magnetic orders are tried wherever a moment survives, and the relaxation keeps the starting symmetry unless such an order lowers it. All this is at 0 K, for perfectly ordered crystals, without zero-point energy, spin–orbit coupling, a Hubbard U or long-range dispersion forces. Here r²SCAN relaxes each crystal first and searches its magnetic orders. r²SCANh then relaxes it again on a coarser k-mesh, and its energy is corrected to the usual mesh by the change that r²SCAN shows between the two. That leaves an error of about 2 meV per atom in an insulator, and up to 20 in a metal. Where both functionals give a crystal no moments and a gap of over 0.15 eV, and r²SCAN shows that the coarser mesh displaces its structure, that is corrected in the same way.", "caveats": ["In a magnetic alloy or element, r²SCANh has several states of the d orbitals, and one of lower symmetry may lie below this one. In our tests in HSE06 one did in four of eight such metals, by 0.04 to 0.21 eV per atom."]}, "notes": ["In a magnetic alloy or element, r²SCANh has several states of the d orbitals, and one of lower symmetry may lie below this one. In our tests in HSE06 one did in four of eight such metals, by 0.04 to 0.21 eV per atom.", "r²SCANh began from r²SCAN's result, and ran on a coarser k-mesh. Its energy is corrected to the usual mesh by the change that r²SCAN shows between the two, which in a metal leaves it uncertain by 5 to 20 meV per atom."], "structure": {"cell": {"a": 3.292}, "sites": [["Zr", "1a", 0, 0, 0], ["Ir", "1b", 0.5, 0.5, 0.5]], "relaxed_in": "r²SCANh", "starting_structure": "a calculated one from the Materials Project", "before_relaxation": {"space_group": "Pm-3m", "cell": {"a": 3.317}, "sites": [["Zr", "1a", 0, 0, 0], ["Ir", "1b", 0.5, 0.5, 0.5]]}}, "values": {"volume_Å3_per_atom": 17.84, "density_g_per_cm3": 13.19, "formation_energy_eV_per_atom": -0.89, "band_gap_eV": 0.0, "magnetic_order": "ferromagnetic", "net_spin_moment_μB_per_formula_unit": 0.44, "largest_atomic_spin_moment_μB": 0.38}, "notes_on_the_results": {"notes": ["Relaxed ZrIr: space group Pm-3m, 2 atoms in the primitive cell, 17.84 Å³ per atom, 13.19 g/cm³", "Neighbours: Zr has 8 Ir at 2.85 Å and 6 Zr at 3.29 Å. Ir has 8 Zr at 2.85 Å and 6 Ir at 3.29 Å.", "Formation energy: −0.890 eV per atom, from ω-Zr (space group P6/mmm; r²SCANh puts this form 13 meV per atom lower than hcp Zr) and fcc Ir (space group Fm-3m).", "Magnetism: ferromagnetic, with a net moment of 0.44 μB per formula unit (μ₀M = 0.143 T). The moments within atomic spheres, whose radii are about 0.4 of each atom's shortest bond and so grow with it, are Zr 0.04, Ir 0.38 μB. r²SCAN gives smaller moments or none. These came from a start with parallel high spins in r²SCANh, which ended 8 meV per atom below its run from r²SCAN's state, before any atom moved. Opposed spins of that size weren't tried, so they may lie lower.", "r²SCAN had relaxed the crystal to 17.86 Å³ per atom.", "Band gap (r²SCANh): none, so it is a metal."]}, "run_times": {"this_calculation": ["The learned potential PET-MAD, first guess at the structure, which DFT may not use (2 atoms): 11 s on 4 vCPUs (Intel Xeon).", "r²SCAN single point, 19 runs: from 3 s (2 atoms, 5,488 k-points) to 13 s (4 atoms, 1,024 k-points, spin-polarised, light settings) on 4 vCPUs (AMD EPYC), summing to 2.0 min.", "r²SCAN relaxation, 6 runs (2 atoms): from 5 s (2,916 k-points, 5 steps) to 27 s (5,488 k-points, spin-polarised, 5 steps) on 4 vCPUs (AMD EPYC), summing to 94 s.", "r²SCANh single point, 3 runs (2 atoms, 1,372 k-points): from 45 s to 4.6 min (spin-polarised) on 16 vCPUs, summing to 8.3 min.", "r²SCANh relaxation, 2 runs (2 atoms, 1,372 k-points, 4 steps): 1.8 min and 4.0 min (spin-polarised) on 16 vCPUs.", "Together these used 4.0 vCPU-hours."]}}